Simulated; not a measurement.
{"formula": "TiZn2Ga", "space_group": "P4/mmm", "property": "Bader charges", "method": {"name": "r²SCAN, with Bader's analysis of the density", "program": "our DFT code", "known_error": "In our tests on over 100 crystals, our DFT code's and VASP's mean charges of an element differed by 0.01 e in the median, and by about 0.3 e at most, in perchlorates, where our DFT code's match a calculation with all the electrons."}, "notes": ["A Bader charge is not an oxidation state: in a salt it's usually smaller, and in an alloy it also counts how the atoms share the space.", "Our own script averages the atoms' charges, and gives any maximum of the density on a bond between two like atoms of a non-metal or metalloid to those atoms.", "Electrons between the atoms, as in an electride, count as an atom's unless the density has a maximum there."], "structure": {"cell": {"a": 3.837, "c": 3.98}, "sites": [["Ti", "1a", 0, 0, 0], ["Zn", "2e", 0, 0.5, 0.5], ["Ga", "1c", 0.5, 0.5, 0]], "relaxed_in": "r²SCAN", "starting_structure": "a calculated one from the Open Quantum Materials Database"}, "values": {"mean_charges_e": {"Ti": 1.23, "Zn": -0.33, "Ga": -0.58}, "mean_basin_volumes_Å3": {"Ti": 10.9, "Zn": 15.2, "Ga": 17.3}}, "ground_state": {"method": "r²SCAN", "program": "our DFT code", "energy_above_hull_meV_per_atom": 0, "magnetic_order": "none"}, "run_times": {"this_property": ["Our DFT code, r²SCAN single point with Bader charges (4 atoms, 3,456 k-points): 19 s on 4 vCPUs (AMD EPYC)."]}}